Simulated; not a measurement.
{"material": "TiB₂ on 3C-SiC(001)", "family": "contacts to silicon carbide", "design": {"semiconductor": "3C-SiC", "face": "(001)", "contact": "TiB2"}, "name": "TiB₂ on 3C-SiC(001)", "semiconductor": "3C-SiC", "semiconductor_face": "(001)", "contact": "TiB2", "contact_structure": "AlB₂ type", "contact_space_group": "P6/mmm", "spin": "none, so any magnetic order is left out", "terminating_element": null, "segregated_element": null, "method": "Periodic cells of alternating semiconductor and contact, each with two interfaces and its own orientation of the contact, which takes the strain. The learned potential PET-MAD chose each cell's endings and arrangement. Our DFT code then relaxed all but the semiconductor's middle in r²SCAN (PAW, 480 eV). A barrier joins r²SCAN's Fermi level to the bulk's HSE06 band edges through the electrostatic potential in that middle, with spin–orbit coupling in the valence edge. It and the interface energy are means of the cell's two interfaces. The interface energy is against the bulk semiconductor and the strained contact, whose strain energy is the learned potential's, at the chemical potentials given, which are in the middle of any range that is left free, and against the pure element for any added atoms. That with no reservoir has each cell at the potentials that favour it least, of those that the two crystals allow. A relaxation has settled once its forces are under 0.12 eV/Å and the next step promises under 0.03 eV, or once they are under 0.35 eV/Å and two steps have gained under 0.03 eV.", "check_against_measurements": {"summary": "This method failed its comparison with measurements on such contacts. Against 8 published barriers of cleanly laid or reacted contacts on bare 6H-SiC, it was 0.39 eV off (root mean square), and 0.18 eV too high on average. Seven more, on oxygen-covered 3C-SiC, were 0.71 eV too low. Over all 15, the difference between two contacts was 0.51 eV off, which is worse than the 0.41 eV of predicting none, and had the right sign in only 12 of 23 pairs that differ by 0.2 eV or more. Most compounds, and interface energies, are unchecked. The calculated gaps are 0.11 to 0.14 eV under the measured ones in Hara's thesis (Kyoto University). So these values are this method's, and aren't known to be a real contact's.", "properties": {}}, "notes": ["with one cell, the barrier is that of the arrangement found, and another search could give a different one", "every interface is clean and at 0 K; the search lets the outer 3 to 4 Å of each crystal mix, which for a reactive metal can take up most or all of the contact, as that may be only 11 Å thick", "the search is short and can miss the lowest arrangement, and the barriers have no image lowering or band bending", "the k-mesh is shifted to leave out the zone's centre, so states at a band's very edge aren't sampled; a negative barrier means that the Fermi level lies in the band, and its size is rough", "VASP supplied the band edges' small steps from the k-mesh to the true extrema, and the spin–orbit shift"], "caution": "Some of these results are doubtful; see the notes after them.", "electron_barrier_eV": -0.35, "hole_barrier_eV": 2.57, "hse06_band_gap_eV": 2.22, "interface_energy_J_per_m2": 2.21, "interface_energy_with_no_reservoir_J_per_m2": 2.51, "values_are": "means over the cells", "cells_without_a_result": 0, "barrier_standard_error_eV": 0.27, "barrier_standard_error_is": "from the 0.27 eV by which such a contact's cells usually scatter", "chemical_potentials_against_the_elements_eV": {"Si": -0.36, "C": -0.36, "Ti": -1.68, "B": -0.84}, "cells": [{"contact_face": "(10-10)", "contact_strains_percent": [1.8, -4.5], "area_angstrom2": 37.9, "formula": "C40B40Si36Ti20", "electron_barrier_eV": -0.35, "hole_barrier_eV": 2.57, "interface_energy_J_per_m2": 2.21, "k_mesh": [4, 4, 1], "largest_force_eV_per_angstrom": 0.051, "relaxation_settled": true, "thickest_mixed_layer_angstrom": 0.0, "contact_atoms": 60, "contact_atoms_over_3.6_angstrom_from_the_semiconductors": 32, "structure_from_the_learned_potential": {"lattice_angstrom": [[6.157, 0.0, 0.0], [0.0, 6.157, 0.0], [-3.071, 3.061, 33.597]], "species": ["B", "B", "B", "B", "B", "B", "B", "B", "Ti", "Ti", "Ti", "Ti", "B", "B", "B", "B", "C", "C", "C", "C", "Si", "Si", "Si", "Si", "C", "C", "C", "C", "Si", "Si", "Si", "Si", "C", "C", "C", "C", "Si", "Si", "Si", "Si", "C", "C", "C", "C", "Si", "Si", "Si", "Si", "C", "C", "C", "C", "Si", "Si", "Si", "Si", "C", "C", "C", "C", "Si", "Si", "Si", "Si", "C", "C", "C", "C", "Si", "Si", "Si", "Si", "C", "C", "C", "C", "Si", "Si", "Si", "Si", "C", "C", "C", "C", "Si", "Si", "Si", "Si", "C", "C", "C", "C", "B", "B", "B", "B", "Ti", "Ti", "Ti", "Ti", "B", "B", "B", "B", "B", "B", "B", "B", "Ti", "Ti", "Ti", "Ti", "B", "B", "B", "B", "B", "B", "B", "B", "Ti", "Ti", "Ti", "Ti", "B", "B", "B", "B", "B", "B", "B", "B", "Ti", "Ti", "Ti", "Ti"], "cartesian_positions_angstrom": [[3.073, 1.549, -12.768], [6.152, 1.549, -12.768], [6.152, 4.628, -12.768], [3.073, 4.628, -12.768], [4.613, 4.627, -11.86], [1.534, 4.627, -11.86], [4.613, 1.549, -11.86], [1.534, 1.549, -11.86], [6.154, 3.089, -11.025], [3.075, 3.089, -11.025], [3.075, 0.01, -11.025], [6.154, 0.01, -11.025], [1.534, 4.626, -10.11], [4.612, 4.626, -10.11], [4.612, 1.548, -10.11], [1.534, 1.548, -10.11], [4.615, 3.084, -9.289], [1.537, 3.084, -9.289], [1.537, 6.163, -9.289], [4.616, 6.163, -9.289], [3.078, 0.006, -8.15], [3.078, 3.084, -8.15], [6.156, 3.084, -8.15], [-0.001, 0.006, -8.15], [3.078, 1.544, -7.096], [3.078, 4.622, -7.096], [0.0, 1.544, -7.095], [0.0, 4.622, -7.095], [4.617, 1.543, -5.984], [1.54, 4.621, -5.983], [4.618, 4.621, -5.984], [1.54, 1.542, -5.983], [1.539, 0.003, -4.912], [1.539, 3.081, -4.912], [4.618, 0.003, -4.912], [4.618, 3.081, -4.912], [3.079, 3.079, -3.81], [3.079, 0.0, -3.81], [6.157, 3.079, -3.81], [6.157, 0.0, -3.81], [3.079, 4.618, -2.721], [3.079, 1.539, -2.721], [6.157, 4.618, -2.721], [6.157, 1.539, -2.721], [4.618, 1.539, -1.633], [4.618, 4.618, -1.633], [1.539, 1.539, -1.633], [1.539, 4.618, -1.633], [4.618, 3.079, -0.544], [4.618, 0.0, -0.544], [1.539, 3.079, -0.544], [1.539, 0.0, -0.544], [0.0, 0.0, 0.544], [0.0, 3.079, 0.544], [3.079, 0.0, 0.544], [3.079, 3.079, 0.544], [0.0, 1.539, 1.633], [0.0, 4.618, 1.633], [3.079, 1.539, 1.633], [3.079, 4.618, 1.633], [1.539, 4.618, 2.721], [1.539, 1.539, 2.721], [4.618, 4.618, 2.721], [4.618, 1.539, 2.721], [1.539, 0.0, 3.81], [1.539, 3.079, 3.81], [4.618, 0.0, 3.81], [4.618, 3.079, 3.81], [3.079, 3.078, 4.888], [3.079, -0.002, 4.888], [6.158, 3.078, 4.888], [6.158, -0.002, 4.888], [6.157, 4.616, 5.993], [6.157, 1.538, 5.992], [3.078, 1.538, 5.991], [3.079, 4.616, 5.993], [1.54, 1.536, 7.061], [4.618, 4.615, 7.062], [4.618, 1.536, 7.06], [1.54, 4.614, 7.062], [4.617, 6.155, 8.176], [4.617, 3.074, 8.176], [1.538, 3.075, 8.176], [1.538, -0.003, 8.176], [6.157, 3.073, 9.229], [6.157, 6.151, 9.228], [3.078, 3.073, 9.228], [3.078, 6.151, 9.228], [6.157, 1.532, 10.369], [6.157, 4.611, 10.369], [3.079, 4.611, 10.369], [3.079, 1.532, 10.369], [4.618, 4.606, 11.188], [4.618, 1.528, 11.188], [1.539, 4.606, 11.188], [1.539, 1.528, 11.188], [6.158, 3.07, 12.093], [6.158, 6.148, 12.093], [3.079, 3.07, 12.093], [3.079, 6.148, 12.093], [4.618, 1.531, 12.935], [4.618, 4.61, 12.935], [1.54, 4.61, 12.935], [1.54, 1.531, 12.935], [6.158, 4.61, 13.829], [3.08, 4.61, 13.829], [6.158, 1.531, 13.829], [3.08, 1.531, 13.829], [4.62, 6.149, 14.702], [4.62, 3.071, 14.702], [1.542, 6.149, 14.702], [1.542, 3.071, 14.702], [6.159, 1.531, 15.58], [6.159, 4.61, 15.58], [3.08, 1.531, 15.58], [3.08, 4.61, 15.58], [4.62, 1.531, 16.456], [4.62, 4.61, 16.456], [1.541, 1.531, 16.456], [1.541, 4.61, 16.456], [3.082, 6.149, 17.33], [3.082, 3.07, 17.33], [0.003, 6.149, 17.33], [0.003, 3.07, 17.33], [4.62, 1.531, 18.207], [4.62, 4.609, 18.207], [1.542, 1.531, 18.207], [1.542, 4.609, 18.207], [3.081, 1.531, 19.082], [3.081, 4.61, 19.082], [6.16, 1.531, 19.082], [6.16, 4.61, 19.082], [1.543, 6.149, 19.967], [1.543, 3.07, 19.967], [4.622, 6.149, 19.967], [4.622, 3.07, 19.967]]}, "structure_relaxed_in_r2scan": {"lattice_angstrom": [[6.157, 0.0, 0.0], [0.0, 6.157, 0.0], [-3.076, 3.067, 33.571]], "species": ["B", "B", "B", "B", "B", "B", "B", "B", "Ti", "Ti", "Ti", "Ti", "B", "B", "B", "B", "C", "C", "C", "C", "Si", "Si", "Si", "Si", "C", "C", "C", "C", "Si", "Si", "Si", "Si", "C", "C", "C", "C", "Si", "Si", "Si", "Si", "C", "C", "C", "C", "Si", "Si", "Si", "Si", "C", "C", "C", "C", "Si", "Si", "Si", "Si", "C", "C", "C", "C", "Si", "Si", "Si", "Si", "C", "C", "C", "C", "Si", "Si", "Si", "Si", "C", "C", "C", "C", "Si", "Si", "Si", "Si", "C", "C", "C", "C", "Si", "Si", "Si", "Si", "C", "C", "C", "C", "B", "B", "B", "B", "Ti", "Ti", "Ti", "Ti", "B", "B", "B", "B", "B", "B", "B", "B", "Ti", "Ti", "Ti", "Ti", "B", "B", "B", "B", "B", "B", "B", "B", "Ti", "Ti", "Ti", "Ti", "B", "B", "B", "B", "B", "B", "B", "B", "Ti", "Ti", "Ti", "Ti"], "cartesian_positions_angstrom": [[3.077, 1.543, -12.735], [6.156, 1.543, -12.735], [6.156, 4.622, -12.735], [3.077, 4.622, -12.735], [4.616, 4.621, -11.85], [1.538, 4.621, -11.85], [4.616, 1.543, -11.85], [1.538, 1.543, -11.85], [6.156, 3.082, -11.002], [3.077, 3.082, -11.002], [3.077, 0.004, -11.002], [6.156, 0.004, -11.002], [1.538, 4.621, -10.087], [4.616, 4.621, -10.087], [4.616, 1.543, -10.087], [1.538, 1.543, -10.087], [4.617, 3.081, -9.274], [1.538, 3.081, -9.274], [1.538, 6.16, -9.274], [4.617, 6.159, -9.274], [3.078, 0.002, -8.171], [3.078, 3.081, -8.171], [6.156, 3.081, -8.171], [-0.001, 0.003, -8.171], [3.078, 1.542, -7.09], [3.078, 4.62, -7.09], [-0.0, 1.542, -7.09], [-0.0, 4.62, -7.09], [4.617, 1.541, -5.997], [1.539, 4.619, -5.997], [4.617, 4.619, -5.997], [1.539, 1.541, -5.997], [1.539, 0.001, -4.904], [1.539, 3.08, -4.904], [4.618, 0.001, -4.904], [4.618, 3.08, -4.904], [3.079, 3.079, -3.81], [3.079, 0.0, -3.81], [6.157, 3.079, -3.81], [6.157, 0.0, -3.81], [3.079, 4.618, -2.721], [3.079, 1.539, -2.721], [6.157, 4.618, -2.721], [6.157, 1.539, -2.721], [4.618, 1.539, -1.633], [4.618, 4.618, -1.633], [1.539, 1.539, -1.633], [1.539, 4.618, -1.633], [4.618, 3.079, -0.544], [4.618, 0.0, -0.544], [1.539, 3.079, -0.544], [1.539, 0.0, -0.544], [0.0, 0.0, 0.544], [0.0, 3.079, 0.544], [3.079, 0.0, 0.544], [3.079, 3.079, 0.544], [0.0, 1.539, 1.633], [0.0, 4.618, 1.633], [3.079, 1.539, 1.633], [3.079, 4.618, 1.633], [1.539, 4.618, 2.721], [1.539, 1.539, 2.721], [4.618, 4.618, 2.721], [4.618, 1.539, 2.721], [1.539, 0.0, 3.81], [1.539, 3.079, 3.81], [4.618, 0.0, 3.81], [4.618, 3.079, 3.81], [3.079, 3.077, 4.903], [3.078, -0.001, 4.903], [6.157, 3.078, 4.903], [6.157, -0.001, 4.902], [6.158, 4.616, 5.996], [6.157, 1.537, 5.995], [3.079, 1.538, 5.996], [3.078, 4.616, 5.996], [1.539, 1.536, 7.089], [4.618, 4.615, 7.089], [4.619, 1.536, 7.09], [1.539, 4.615, 7.09], [4.619, 6.153, 8.182], [4.618, 3.075, 8.182], [1.54, 3.074, 8.182], [1.54, -0.004, 8.182], [6.158, 3.074, 9.262], [6.158, 6.153, 9.262], [3.079, 3.074, 9.262], [3.079, 6.152, 9.262], [6.158, 1.534, 10.366], [6.158, 4.613, 10.366], [3.079, 4.613, 10.366], [3.079, 1.534, 10.366], [4.618, 4.612, 11.174], [4.618, 1.533, 11.174], [1.54, 4.612, 11.174], [1.54, 1.533, 11.174], [6.158, 3.072, 12.093], [6.158, 6.151, 12.093], [3.079, 3.072, 12.093], [3.079, 6.151, 12.093], [4.618, 1.533, 12.935], [4.618, 4.611, 12.935], [1.54, 4.611, 12.935], [1.54, 1.533, 12.935], [6.158, 4.611, 13.818], [3.079, 4.611, 13.818], [6.158, 1.532, 13.818], [3.079, 1.532, 13.818], [4.619, 6.15, 14.686], [4.619, 3.071, 14.686], [1.54, 6.15, 14.686], [1.54, 3.071, 14.686], [6.158, 1.532, 15.579], [6.158, 4.611, 15.579], [3.08, 1.532, 15.579], [3.08, 4.611, 15.579], [4.619, 1.532, 16.446], [4.619, 4.61, 16.446], [1.54, 1.532, 16.446], [1.54, 4.61, 16.446], [3.08, 6.15, 17.326], [3.08, 3.071, 17.326], [0.001, 6.15, 17.326], [0.001, 3.071, 17.326], [4.619, 1.532, 18.201], [4.619, 4.61, 18.201], [1.54, 1.532, 18.201], [1.54, 4.61, 18.201], [3.08, 1.532, 19.076], [3.08, 4.61, 19.076], [6.158, 1.532, 19.076], [6.158, 4.61, 19.076], [1.54, 6.149, 19.957], [1.54, 3.071, 19.957], [4.619, 6.149, 19.957], [4.619, 3.071, 19.957]]}}], "notes_on_the_results": {"notes": ["at electron barriers under 0.02 eV the Fermi level is inside r²SCAN's own conduction band, whose electrons may hold the barrier up", "the search could add or remove atoms at the chemical potentials given, as if from a reservoir, and the interface energy includes what that gained; had the two crystals been their only source, with pure elements left over, the same cells would give 2.51 J/m², or less if those elements reacted in turn"]}, "run_times": ["structure search with the learned potential PET-MAD, 3 runs (136 to 176 atoms): 805 to 1,040 s each on 16 vCPUs (AMD EPYC).", "r²SCAN relaxation in our DFT code (136 atoms): 40 s on 16 vCPUs (AMD EPYC).", "r²SCAN single point in our DFT code (136 atoms): 136 s on 16 vCPUs (AMD EPYC)."]}